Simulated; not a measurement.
{"material": "amorphous SiO₂/largely crystalline HfO₂ with an oxide layer of 50% Al and 50% Lu", "family": "dipole layers between amorphous silica and largely crystalline hafnia", "design": {"dopant": "Al", "codopant": "Lu", "share": 50}, "added_cations_1e14_per_cm2": {"Al": 3.63, "Lu": 3.63}, "method": "Learned potentials made this structure. NEP89 quenched the two films, and PET-MAD relaxed them, and then, with every mass set to 25 u, melted the middle of the stack at 5000 K, held it at 3200 K for 4.5 ps, cooled it to 1400 K in 9 ps and then to 100 K, and relaxed it. r²SCAN at 500 eV (PAW, Γ point, dipole correction) then relaxed it for up to 12 steps, towards 0.12 eV/Å. Atoms tagged 0 stayed where the potentials put them, and those tagged 2 moved as one body. The undoped stacks' and crystalline oxides' values were calculated beforehand in the DFT code, with the same PAW files. A threshold shift is the vacuum step of a blank, which is the same stack with a layer of HfO₂, less this stack's.", "check_against_measurements": "This method missed its check: for six elements, differences between mean shifts were 0.32 V off, where 0.25 was allowed and predicting no change gives 0.44. That supports a large change's direction, and not its size. The other quantities are unchecked. Measured with Al alone, in other stacks: +40 mV for each 10¹⁴/cm² (Suarez-Segovia et al., IEEE Electron Device Letters), and +0.12 V for 0.56 nm of its oxide (Zheng et al., IEEE Transactions on Electron Devices, 2022). No measured shift was compared for Lu.", "limits": "There is no silicon channel, gate metal or fixed charge, and the layer was put at the interface by hand. The potentials have no explicit long-range electrostatics. PET-MAD's energies favour large dipoles more than r²SCAN's do, so it probably exaggerates differences between layers. The slab's free faces can set its gap. The melt's height is fixed by an assumed volume for each oxide, which the added thickness mostly repeats.", "note": "This is one small glass. Its step scatters from glass to glass by 0.6 to 1.2 V, depending on the layer, so only the mean of many is a prediction. A state's shares are as the DFT code divides it among the atoms, and another division would give other shares.", "zero_of_the_shifts": "The blank only adds HfO₂ to HfO₂, which should shift nothing, yet its vacuum step lies 0.26 ± 0.05 V from that of the stack with no layer, for an unknown cause. So the zero of these shifts is unsure by about that much, and those from the blank were mostly more negative than the measured ones. This layer's mean shift is negative from the blank and positive from the stack with no layer, so the calculation doesn't show which way it moves a threshold.", "threshold_shift_of_all_cells_V": {"mean": -0.135, "standard_error": 0.084, "cells": 128, "mean_from_the_stack_with_no_layer": 0.13}, "r2SCAN": {"vacuum_step_hafnia_less_silica_eV": -0.854, "slab_gap_eV": 4.136, "highest_filled_state_shares": {"O": 0.96, "Si": 0.0, "Hf": 0.04, "Lu": 0.0, "Al": 0.0}, "lowest_empty_state_shares": {"O": 0.49, "Si": 0.01, "Hf": 0.47, "Lu": 0.03, "Al": 0.01}, "threshold_shift_V": -0.717, "largest_force_left_eV_per_angstrom": 0.111, "dopants": {"Al": {"effective_coordination_number": 4.0, "oxygen_bond_angstrom": 1.767, "share_of_its_oxygens_on_Si": 0.33, "share_of_its_oxygens_on_Hf": 0.6}, "Lu": {"effective_coordination_number": 5.79, "oxygen_bond_angstrom": 2.264, "share_of_its_oxygens_on_Si": 0.45, "share_of_its_oxygens_on_Hf": 0.68}}, "Si_O_Si_bridges": 42, "oxygens_on_one_Si": 12, "O_O_bonds": 0}, "structure_from_the_learned_potentials": {"cell_angstrom": [10.5, 10.5, 29.0], "elements": "O Si Si O O Si Si O O Si O O O O O O Si Si O O O O O Si O O O O O Si O O Si Si Si O O O O O Si O Si O O Si O Si O O O O O O Si Si Si O Si O Si O O O O O Si Si Si O O O O O O O Hf O O Hf Hf O Hf O Hf O O Hf O O O Hf O O Hf O Hf O O Hf O O O O Hf O O O Hf Hf O O O Hf O Hf O Hf O O O Hf O Hf O Hf O O O Hf O O Hf O O Hf O Hf O O O Hf O O O O O Lu O Lu Lu Al O O Lu Al O O Al O O O O Al", "tags": "01110110100100100000110011110000010110001101001101000110001101001101100012212112121121211212222111121122221221122221211121122112121112212211212211111111111111111111", "positions_angstrom": [[3.617, 1.126, 7.538], [0.146, 3.147, 10.977], [7.807, 0.361, 12.01], [8.172, 0.91, 10.521], [2.63, 7.328, 5.712], [6.59, 4.637, 11.122], [2.538, 1.667, 11.441], [6.095, 4.151, 5.948], [6.889, 7.392, 12.353], [1.507, 3.139, 6.334], [9.418, 0.23, 6.165], [2.042, 7.965, 10.323], [2.141, 4.634, 6.095], [0.182, 6.115, 6.157], [6.104, 3.236, 10.396], [10.441, 2.784, 6.002], [6.279, 2.517, 6.139], [1.749, 6.162, 6.488], [7.219, 9.412, 7.017], [8.988, 1.961, 8.088], [1.798, 0.586, 12.324], [5.624, 2.18, 14.004], [2.459, 2.173, 5.438], [8.832, 9.543, 7.118], [4.11, 0.093, 13.788], [4.435, 7.995, 11.395], [9.404, 7.044, 11.209], [2.361, 8.46, 12.987], [9.32, 8.074, 6.722], [2.61, 7.685, 8.807], [4.846, 8.746, 6.478], [6.202, 2.205, 7.738], [6.778, 5.261, 6.939], [8.428, 7.778, 12.301], [9.443, 6.507, 7.093], [0.018, 1.784, 10.057], [6.163, 0.395, 12.092], [1.699, 2.822, 7.929], [9.465, 6.393, 8.725], [7.808, 2.2, 5.687], [7.982, 7.148, 14.98], [5.721, 5.92, 10.618], [3.26, 8.761, 6.255], [0.062, 4.619, 10.285], [5.09, 1.649, 5.422], [9.194, 1.832, 6.463], [2.833, 1.392, 9.895], [2.812, 7.577, 11.738], [9.324, 9.931, 8.616], [8.1, 4.898, 10.66], [3.969, 6.852, 9.121], [2.619, 8.9, 7.732], [6.53, 4.688, 8.439], [1.734, 3.113, 11.53], [4.997, 1.134, 12.933], [3.077, 2.262, 8.565], [6.088, 8.315, 7.384], [6.265, 6.781, 6.894], [9.389, 5.759, 10.215], [9.732, 3.045, 12.245], [3.602, 1.123, 5.907], [3.965, 2.114, 12.104], [8.343, 5.433, 6.594], [1.749, 6.509, 8.095], [8.501, 9.397, 12.117], [9.045, 7.319, 13.761], [5.746, 3.326, 8.816], [9.277, 0.958, 9.337], [5.181, 7.33, 10.064], [5.972, 8.356, 9.017], [3.092, 10.142, 5.404], [4.138, 3.494, 8.665], [9.923, 1.541, 15.305], [0.347, 7.937, 21.572], [0.396, 9.688, 23.527], [0.839, 0.603, 17.576], [1.762, 9.686, 22.052], [4.35, 8.981, 18.177], [0.744, 3.635, 14.553], [7.01, 2.68, 22.07], [7.844, 6.287, 18.138], [5.599, 0.935, 21.582], [5.478, 4.679, 19.501], [1.56, 2.618, 19.837], [9.602, 4.431, 23.162], [8.865, 6.581, 16.22], [8.454, 9.684, 23.592], [1.762, 4.441, 18.772], [2.978, 6.051, 12.304], [8.122, 4.43, 21.784], [3.307, 1.253, 17.269], [7.01, 6.181, 22.07], [3.197, 9.685, 23.586], [8.456, 6.184, 23.592], [1.761, 2.686, 22.049], [7.254, 8.271, 17.962], [0.557, 7.951, 19.434], [9.391, 9.372, 16.436], [7.818, 0.493, 17.705], [7.014, 9.682, 22.066], [9.585, 6.892, 18.814], [5.163, 3.674, 16.4], [5.64, 2.68, 23.543], [5.595, 4.429, 21.584], [1.76, 6.187, 22.052], [2.876, 7.937, 21.768], [9.708, 9.634, 19.34], [8.125, 7.932, 21.779], [9.6, 7.933, 23.162], [4.088, 5.475, 16.489], [5.689, 5.94, 17.78], [5.596, 7.926, 21.583], [8.455, 2.68, 23.596], [9.603, 0.933, 23.161], [5.641, 6.178, 23.543], [6.562, 3.929, 14.715], [0.345, 4.435, 21.57], [2.793, 10.061, 18.231], [1.761, 9.813, 19.924], [1.591, 10.299, 15.18], [0.398, 2.686, 23.528], [7.719, 2.492, 18.017], [6.376, 2.964, 19.391], [4.344, 4.434, 23.164], [5.64, 9.682, 23.533], [5.615, 8.574, 16.703], [1.591, 6.205, 19.816], [2.879, 0.934, 21.766], [2.148, 5.428, 16.941], [4.344, 7.933, 23.164], [3.7, 4.367, 18.722], [7.009, 5.945, 19.948], [0.177, 1.112, 19.502], [2.875, 4.438, 21.768], [0.396, 6.184, 23.528], [1.307, 2.003, 15.964], [0.35, 0.94, 21.57], [4.345, 0.933, 23.163], [9.185, 2.254, 19.305], [8.556, 3.898, 14.612], [8.127, 0.932, 21.776], [4.708, 1.742, 15.902], [3.198, 2.685, 23.579], [3.198, 6.187, 23.583], [3.005, 2.426, 14.924], [8.293, 1.159, 13.357], [4.483, 7.323, 15.634], [2.589, 4.077, 13.466], [7.176, 8.544, 15.207], [9.995, 4.714, 16.029], [5.162, 6.596, 13.323], [0.567, 9.662, 16.458], [0.667, 3.378, 17.334], [8.352, 4.374, 17.521], [7.926, 0.285, 15.456], [2.422, 10.067, 13.617], [4.236, 4.959, 14.491], [6.264, 4.542, 12.703], [8.562, 9.46, 18.024], [6.778, 6.012, 14.844], [7.053, 2.241, 16.04], [5.646, 10.444, 16.063], [1.462, 8.6, 17.591], [9.484, 2.552, 13.874]]}, "structure_after_r2SCAN": {"cell_angstrom": [10.5, 10.5, 29.0], "elements": "O Si Si O O Si Si O O Si O O O O O O Si Si O O O O O Si O O O O O Si O O Si Si Si O O O O O Si O Si O O Si O Si O O O O O O Si Si Si O Si O Si O O O O O Si Si Si O O O O O O O Hf O O Hf Hf O Hf O Hf O O Hf O O O Hf O O Hf O Hf O O Hf O O O O Hf O O O Hf Hf O O O Hf O Hf O Hf O O O Hf O Hf O Hf O O O Hf O O Hf O O Hf O Hf O O O Hf O O O O O Lu O Lu Lu Al O O Lu Al O O Al O O O O Al", "tags": "01110110100100100000110011110000010110001101001101000110001101001101100012212112121121211212222111121122221221122221211121122112121112212211212211111111111111111111", "positions_angstrom": [[3.617, 1.126, 7.538], [0.297, 3.148, 10.891], [7.991, 0.424, 11.996], [8.277, 1.011, 10.513], [2.63, 7.328, 5.712], [6.674, 4.667, 11.083], [2.698, 1.707, 11.428], [6.095, 4.151, 5.948], [7.066, 7.479, 12.272], [1.507, 3.139, 6.334], [9.418, 0.23, 6.165], [2.082, 8.004, 10.327], [2.141, 4.634, 6.095], [0.182, 6.115, 6.157], [6.14, 3.265, 10.391], [10.441, 2.784, 6.002], [6.279, 2.517, 6.139], [1.749, 6.162, 6.488], [7.219, 9.412, 7.017], [8.988, 1.961, 8.088], [1.96, 0.664, 12.351], [5.852, 2.261, 13.959], [2.459, 2.173, 5.438], [8.832, 9.543, 7.118], [4.324, 0.118, 13.714], [4.501, 8.017, 11.379], [9.56, 7.038, 11.157], [2.48, 8.505, 12.983], [9.32, 8.074, 6.722], [2.61, 7.685, 8.807], [4.846, 8.746, 6.478], [6.202, 2.205, 7.738], [6.778, 5.261, 6.939], [8.609, 7.85, 12.205], [9.443, 6.507, 7.093], [0.141, 1.773, 9.986], [6.354, 0.453, 12.088], [1.699, 2.822, 7.929], [9.465, 6.393, 8.725], [7.808, 2.2, 5.687], [8.259, 7.25, 14.889], [5.797, 5.947, 10.595], [3.26, 8.761, 6.255], [0.165, 4.612, 10.194], [5.09, 1.649, 5.422], [9.194, 1.832, 6.463], [2.944, 1.36, 9.89], [2.876, 7.605, 11.728], [9.324, 9.931, 8.616], [8.19, 4.889, 10.628], [3.969, 6.852, 9.121], [2.619, 8.9, 7.732], [6.53, 4.688, 8.439], [1.891, 3.146, 11.427], [5.192, 1.208, 12.917], [3.077, 2.262, 8.565], [6.088, 8.315, 7.384], [6.265, 6.781, 6.894], [9.484, 5.74, 10.193], [9.91, 3.064, 12.175], [3.602, 1.123, 5.907], [4.126, 2.174, 12.086], [8.343, 5.433, 6.594], [1.749, 6.509, 8.095], [8.705, 9.466, 12.012], [9.277, 7.421, 13.645], [5.746, 3.326, 8.816], [9.354, 0.97, 9.318], [5.198, 7.327, 10.046], [5.972, 8.356, 9.017], [3.092, 10.142, 5.404], [4.138, 3.494, 8.665], [10.192, 1.637, 15.256], [0.797, 8.106, 21.447], [0.845, 9.857, 23.402], [1.166, 0.72, 17.491], [2.211, 9.856, 21.927], [4.67, 9.066, 18.107], [1.009, 3.671, 14.429], [7.46, 2.849, 21.945], [8.201, 6.428, 18.026], [6.049, 1.104, 21.457], [5.817, 4.876, 19.39], [1.954, 2.782, 19.716], [10.052, 4.6, 23.037], [9.183, 6.705, 16.1], [8.904, 9.853, 23.467], [2.089, 4.602, 18.671], [3.048, 6.078, 12.251], [8.571, 4.599, 21.659], [3.641, 1.407, 17.248], [7.46, 6.35, 21.945], [3.647, 9.854, 23.461], [8.906, 6.353, 23.467], [2.211, 2.855, 21.924], [7.601, 8.417, 17.892], [0.914, 8.095, 19.329], [9.694, 9.498, 16.387], [8.157, 0.647, 17.674], [7.463, 9.851, 21.941], [9.943, 7.037, 18.707], [5.464, 3.863, 16.283], [6.09, 2.849, 23.418], [6.044, 4.598, 21.459], [2.21, 6.356, 21.927], [3.326, 8.106, 21.643], [10.072, 9.792, 19.268], [8.574, 8.101, 21.654], [10.05, 8.102, 23.037], [4.356, 5.638, 16.414], [6.045, 6.12, 17.659], [6.046, 8.094, 21.458], [8.905, 2.849, 23.47], [10.052, 1.102, 23.036], [6.091, 6.347, 23.418], [6.867, 4.029, 14.631], [0.794, 4.604, 21.446], [3.134, 10.178, 18.117], [2.153, 9.965, 19.811], [1.896, 10.414, 15.154], [0.847, 2.855, 23.403], [8.093, 2.65, 17.929], [6.692, 3.162, 19.208], [4.793, 4.603, 23.039], [6.089, 9.851, 23.408], [5.943, 8.69, 16.648], [1.988, 6.377, 19.702], [3.328, 1.103, 21.641], [2.389, 5.574, 16.814], [4.793, 8.102, 23.039], [4.032, 4.614, 18.564], [7.394, 6.085, 19.831], [0.549, 1.289, 19.4], [3.324, 4.608, 21.643], [0.846, 6.353, 23.404], [1.605, 2.086, 15.874], [0.799, 1.109, 21.445], [4.794, 1.102, 23.038], [9.536, 2.42, 19.259], [8.855, 4.008, 14.543], [8.577, 1.101, 21.65], [5.031, 1.902, 15.902], [3.648, 2.854, 23.454], [3.648, 6.356, 23.458], [3.314, 2.535, 14.891], [8.524, 1.214, 13.327], [4.788, 7.481, 15.536], [2.867, 4.125, 13.37], [7.471, 8.653, 15.129], [10.364, 4.852, 15.927], [5.36, 6.764, 13.336], [0.865, 9.77, 16.406], [1.004, 3.482, 17.239], [8.751, 4.512, 17.419], [8.211, 0.385, 15.416], [2.641, 10.114, 13.581], [4.407, 5.134, 14.433], [6.424, 4.612, 12.671], [8.898, 9.612, 17.981], [7.058, 6.112, 14.766], [7.33, 2.37, 15.983], [5.952, 10.568, 16.018], [1.798, 8.713, 17.494], [9.768, 2.642, 13.829]]}, "run_times": ["melt and quench of 2 cells with the learned potential PET-MAD, 64 runs (164 atoms): 1,995 to 9,779 s each on 4 vCPUs (AMD EPYC, Intel Xeon).", "r²SCAN relaxation, 128 runs (164 atoms): 112 to 1,323 s each on 16 vCPUs (AMD EPYC, Intel Xeon).", "HSE06 single point, 4 runs (164 atoms): 465 to 847 s each on 16 vCPUs (AMD EPYC, Intel Xeon)."]}